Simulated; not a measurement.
{"material": "amorphous B₀.₉Ga₀.₁O₁.₅ on 4H-SiC", "family": "amorphous insulators on GaN and silicon carbide", "design": {"channel": "4H-SiC", "host": "B", "guest": "Ga", "share": 0.1, "nitrogen": 0}, "what": "one periodic stack of amorphous B₀.₉Ga₀.₁O₁.₅ and 4H-SiC(0001), with two interfaces", "formula": "Ga5B45C120H24O87Si120", "method": "Quenched from the melt with the learned potential PET-MAD, and partly relaxed in r²SCAN with the channel's inner planes held. The barriers use this stack's line-up, HSE06 edges for the channel, and dielectric-dependent PBE0 edges for the vibrating glass. The channel is two mirrored halves, whose backs are capped with hydrogen and face each other across a gap.", "check_against_measurements": {"summary": "Barriers for holes were compared with 18 photoemission values from three groups, mostly of simple oxides on GaN. A change of insulator within one group's values was 0.63 eV off, against 1.03 eV for predicting no change, but among the metal oxides alone it was hardly better than predicting no change. Barriers for electrons failed the same check (1.6 eV off, no better than no change), and oxynitrides, the interface's own dipole and the other properties are unchecked.", "properties": {"barrier for holes": {"bar": "missed, with an error in a change of 0.63 eV, where 0.5 was allowed and predicting no change gives 1.03", "least_change_taken_as_resolved": "0.65 eV"}}, "failed": {"barrier for electrons": "an error in a change of 1.63 eV, against a bar of 0.50 and 1.60 for predicting no change"}}, "known_limit": "Against 12 measured cases on GaN and SiC, ten of this method's conduction edges were within about 0.8 eV, as often high as low. MgO's was about 3 eV too low, and that of an oxide of Al and Ti 1.5 eV too high. So a change in the barrier for electrons between insulators was no better than predicting none.", "caveats": ["By our own rule, a cell is partly crystallised if its cations' strongest Bragg peak is over half a perfect crystal's. Glassy ones have 0.15 to 0.4 of it, and some lie between.", "The hybrid's gaps of these glasses can miss those of real films by about 2 eV either way. Silica's is 9.9 eV against a measured 8.9 (Afanas'ev and Stesmans, 2000), and MgO's barriers on GaN are 2.3 eV for holes and 0.1 for electrons, against a measured 1.2 and 2.8 (Supardan and colleagues, 2019)."], "quench_ps": 14.1, "partly_crystallised": false, "strongest_bragg_peak_of_the_cations": 0.176, "barriers_ev": {"electrons": 2.72, "holes": 3.604}, "r2scan_gap_at_one_k_point_ev": 2.983, "largest_force_left_ev_angstrom": 0.079, "structure_from_learned_potential": {"lattice_angstrom": [[9.228, 5.328, 0.0], [-9.228, 5.328, 0.0], [0.0, 0.0, 47.428]], "sites_fractional": [["Si", 0.9925, 0.496, 0.5762], ["Si", 0.1647, 0.8288, 0.5756], ["Si", 0.0023, 0.002, 0.578], ["Si", 0.1701, 0.3371, 0.5777], ["Si", 0.3267, 0.6697, 0.5762], ["Si", 0.3345, 0.1694, 0.5781], ["Si", 0.4928, 0.5013, 0.5784], ["Si", 0.6661, 0.835, 0.5803], ["Si", 0.5052, 0.0064, 0.577], ["Si", 0.6716, 0.3393, 0.5764], ["Si", 0.8344, 0.67, 0.5794], ["Si", 0.8277, 0.165, 0.5773], ["C", 0.1602, 0.6631, 0.5627], ["C", 0.3332, 0.9998, 0.5653], ["C", 0.1682, 0.1694, 0.5647], ["C", 0.3314, 0.5046, 0.5636], ["C", 0.5, 0.8352, 0.5654], ["C", 0.5008, 0.3367, 0.5653], ["C", 0.6651, 0.6676, 0.5667], ["C", 0.8324, 0.9994, 0.5655], ["C", 0.6669, 0.1708, 0.5628], ["C", 0.8329, 0.5055, 0.5632], ["C", 0.0003, 0.8344, 0.5646], ["C", 0.9987, 0.3307, 0.5652], ["Si", 0.1651, 0.6656, 0.5237], ["Si", 0.3334, 0.0003, 0.5248], ["Si", 0.1669, 0.1672, 0.5249], ["Si", 0.3331, 0.5008, 0.5244], ["Si", 0.5008, 0.8336, 0.525], ["Si", 0.5001, 0.3342, 0.525], ["Si", 0.6664, 0.6669, 0.5257], ["Si", 0.8329, 0.9995, 0.5253], ["Si", 0.6668, 0.1674, 0.524], ["Si", 0.8332, 0.5015, 0.5242], ["Si", 0.9996, 0.8331, 0.5247], ["Si", 0.9997, 0.3324, 0.5249], ["C", 0.1667, 0.5, 0.5116], ["C", 0.3333, 0.8333, 0.5116], ["C", 0.1667, 1.0, 0.5116], ["C", 0.3333, 0.3333, 0.5116], ["C", 0.5, 0.6667, 0.5116], ["C", 0.5, 0.1667, 0.5116], ["C", 0.6667, 0.5, 0.5116], ["C", 0.8333, 0.8333, 0.5116], ["C", 0.6667, 1.0, 0.5116], ["C", 0.8333, 0.3333, 0.5116], ["C", 0.0, 0.6667, 0.5116], ["C", 0.0, 0.1667, 0.5116], ["Si", 0.1667, 0.5, 0.4716], ["Si", 0.3333, 0.8333, 0.4716], ["Si", 0.1667, 1.0, 0.4716], ["Si", 0.3333, 0.3333, 0.4716], ["Si", 0.5, 0.6667, 0.4716], ["Si", 0.5, 0.1667, 0.4716], ["Si", 0.6667, 0.5, 0.4716], ["Si", 0.8333, 0.8333, 0.4716], ["Si", 0.6667, 1.0, 0.4716], ["Si", 0.8333, 0.3333, 0.4716], ["Si", 0.0, 0.6667, 0.4716], ["Si", 0.0, 0.1667, 0.4716], ["C", 0.1667, 0.6667, 0.4583], ["C", 0.3333, 0.0, 0.4583], ["C", 0.1667, 0.1667, 0.4583], ["C", 0.3333, 0.5, 0.4583], ["C", 0.5, 0.8333, 0.4583], ["C", 0.5, 0.3333, 0.4583], ["C", 0.6667, 0.6667, 0.4583], ["C", 0.8333, 0.0, 0.4583], ["C", 0.6667, 0.1667, 0.4583], ["C", 0.8333, 0.5, 0.4583], ["C", 0.0, 0.8333, 0.4583], ["C", 0.0, 0.3333, 0.4583], ["Si", 0.1667, 0.6667, 0.4185], ["Si", 0.3333, 0.0, 0.4185], ["Si", 0.1667, 0.1667, 0.4185], ["Si", 0.3333, 0.5, 0.4185], ["Si", 0.5, 0.8333, 0.4185], ["Si", 0.5, 0.3333, 0.4185], ["Si", 0.6667, 0.6667, 0.4185], ["Si", 0.8333, 0.0, 0.4185], ["Si", 0.6667, 0.1667, 0.4185], ["Si", 0.8333, 0.5, 0.4185], ["Si", 0.0, 0.8333, 0.4185], ["Si", 0.0, 0.3333, 0.4185], ["C", 1.0, 0.5, 0.4054], ["C", 0.1667, 0.8333, 0.4054], ["C", 0.0, 0.0, 0.4054], ["C", 0.1667, 0.3333, 0.4054], ["C", 0.3333, 0.6667, 0.4054], ["C", 0.3333, 0.1667, 0.4054], ["C", 0.5, 0.5, 0.4054], ["C", 0.6667, 0.8333, 0.4054], ["C", 0.5, 1.0, 0.4054], ["C", 0.6667, 0.3333, 0.4054], ["C", 0.8333, 0.6667, 0.4054], ["C", 0.8333, 0.1667, 0.4054], ["Si", 1.0, 0.5, 0.3655], ["Si", 0.1667, 0.8333, 0.3655], ["Si", 0.0, 0.0, 0.3655], ["Si", 0.1667, 0.3333, 0.3655], ["Si", 0.3333, 0.6667, 0.3655], ["Si", 0.3333, 0.1667, 0.3655], ["Si", 0.5, 0.5, 0.3655], ["Si", 0.6667, 0.8333, 0.3655], ["Si", 0.5, 1.0, 0.3655], ["Si", 0.6667, 0.3333, 0.3655], ["Si", 0.8333, 0.6667, 0.3655], ["Si", 0.8333, 0.1667, 0.3655], ["C", 0.1667, 0.6667, 0.3522], ["C", 0.3333, 0.0, 0.3522], ["C", 0.1667, 0.1667, 0.3522], ["C", 0.3333, 0.5, 0.3522], ["C", 0.5, 0.8333, 0.3522], ["C", 0.5, 0.3333, 0.3522], ["C", 0.6667, 0.6667, 0.3522], ["C", 0.8333, 0.0, 0.3522], ["C", 0.6667, 0.1667, 0.3522], ["C", 0.8333, 0.5, 0.3522], ["C", 0.0, 0.8333, 0.3522], ["C", 0.0, 0.3333, 0.3522], ["H", 0.1667, 0.6667, 0.3296], ["H", 0.3333, 0.0, 0.3296], ["H", 0.1667, 0.1667, 0.3296], ["H", 0.3333, 0.5, 0.3296], ["H", 0.5, 0.8333, 0.3296], ["H", 0.5, 0.3333, 0.3296], ["H", 0.6667, 0.6667, 0.3296], ["H", 0.8333, 0.0, 0.3296], ["H", 0.6667, 0.1667, 0.3296], ["H", 0.8333, 0.5, 0.3296], ["H", 0.0, 0.8333, 0.3296], ["H", 0.0, 0.3333, 0.3296], ["Si", 0.0002, 0.4937, 0.9989], ["Si", 0.1624, 0.8287, 0.9992], ["Si", 0.0037, 0.0044, 0.001], ["Si", 0.1631, 0.3368, 0.0005], ["Si", 0.3379, 0.6737, 0.9992], ["Si", 0.3258, 0.1665, 0.0005], ["Si", 0.4965, 0.5012, 0.0001], ["Si", 0.6691, 0.8386, 0.0002], ["Si", 0.4998, 0.0085, 0.0003], ["Si", 0.6633, 0.331, 0.001], ["Si", 0.827, 0.6626, 0.998], ["Si", 0.8296, 0.1605, 0.0009], ["C", 0.1655, 0.6645, 0.0123], ["C", 0.3285, 0.9989, 0.0128], ["C", 0.1659, 0.1715, 0.0144], ["C", 0.3319, 0.5035, 0.0129], ["C", 0.5024, 0.8407, 0.0129], ["C", 0.4966, 0.3321, 0.0131], ["C", 0.6651, 0.6685, 0.0127], ["C", 0.8357, 0.9996, 0.0141], ["C", 0.667, 0.1684, 0.0141], ["C", 0.833, 0.4989, 0.0117], ["C", 0.9963, 0.8308, 0.012], ["C", 0.9947, 0.3291, 0.0139], ["Si", 0.1665, 0.6661, 0.0526], ["Si", 0.3322, 0.9994, 0.0529], ["Si", 0.1666, 0.1679, 0.0536], ["Si", 0.3331, 0.5009, 0.0528], ["Si", 0.5004, 0.8347, 0.0529], ["Si", 0.4991, 0.3329, 0.0531], ["Si", 0.6667, 0.6673, 0.0527], ["Si", 0.8341, 0.9999, 0.0535], ["Si", 0.667, 0.1671, 0.0536], ["Si", 0.8336, 0.5, 0.0525], ["Si", 0.9989, 0.8323, 0.0525], ["Si", 0.9988, 0.3325, 0.0533], ["C", 0.1667, 0.5, 0.0662], ["C", 0.3333, 0.8333, 0.0662], ["C", 0.1667, 1.0, 0.0662], ["C", 0.3333, 0.3333, 0.0662], ["C", 0.5, 0.6667, 0.0662], ["C", 0.5, 0.1667, 0.0662], ["C", 0.6667, 0.5, 0.0662], ["C", 0.8333, 0.8333, 0.0662], ["C", 0.6667, 1.0, 0.0662], ["C", 0.8333, 0.3333, 0.0662], ["C", 0.0, 0.6667, 0.0662], ["C", 0.0, 0.1667, 0.0662], ["Si", 0.1667, 0.5, 0.1062], ["Si", 0.3333, 0.8333, 0.1062], ["Si", 0.1667, 1.0, 0.1062], ["Si", 0.3333, 0.3333, 0.1062], ["Si", 0.5, 0.6667, 0.1062], ["Si", 0.5, 0.1667, 0.1062], ["Si", 0.6667, 0.5, 0.1062], ["Si", 0.8333, 0.8333, 0.1062], ["Si", 0.6667, 1.0, 0.1062], ["Si", 0.8333, 0.3333, 0.1062], ["Si", 0.0, 0.6667, 0.1062], ["Si", 0.0, 0.1667, 0.1062], ["C", 0.1667, 0.6667, 0.1195], ["C", 0.3333, 0.0, 0.1195], ["C", 0.1667, 0.1667, 0.1195], ["C", 0.3333, 0.5, 0.1195], ["C", 0.5, 0.8333, 0.1195], ["C", 0.5, 0.3333, 0.1195], ["C", 0.6667, 0.6667, 0.1195], ["C", 0.8333, 0.0, 0.1195], ["C", 0.6667, 0.1667, 0.1195], ["C", 0.8333, 0.5, 0.1195], ["C", 0.0, 0.8333, 0.1195], ["C", 0.0, 0.3333, 0.1195], ["Si", 0.1667, 0.6667, 0.1593], ["Si", 0.3333, 0.0, 0.1593], ["Si", 0.1667, 0.1667, 0.1593], ["Si", 0.3333, 0.5, 0.1593], ["Si", 0.5, 0.8333, 0.1593], ["Si", 0.5, 0.3333, 0.1593], ["Si", 0.6667, 0.6667, 0.1593], ["Si", 0.8333, 0.0, 0.1593], ["Si", 0.6667, 0.1667, 0.1593], ["Si", 0.8333, 0.5, 0.1593], ["Si", 0.0, 0.8333, 0.1593], ["Si", 0.0, 0.3333, 0.1593], ["C", 1.0, 0.5, 0.1724], ["C", 0.1667, 0.8333, 0.1724], ["C", 0.0, 0.0, 0.1724], ["C", 0.1667, 0.3333, 0.1724], ["C", 0.3333, 0.6667, 0.1724], ["C", 0.3333, 0.1667, 0.1724], ["C", 0.5, 0.5, 0.1724], ["C", 0.6667, 0.8333, 0.1724], ["C", 0.5, 1.0, 0.1724], ["C", 0.6667, 0.3333, 0.1724], ["C", 0.8333, 0.6667, 0.1724], ["C", 0.8333, 0.1667, 0.1724], ["Si", 1.0, 0.5, 0.2124], ["Si", 0.1667, 0.8333, 0.2124], ["Si", 0.0, 0.0, 0.2124], ["Si", 0.1667, 0.3333, 0.2124], ["Si", 0.3333, 0.6667, 0.2124], ["Si", 0.3333, 0.1667, 0.2124], ["Si", 0.5, 0.5, 0.2124], ["Si", 0.6667, 0.8333, 0.2124], ["Si", 0.5, 1.0, 0.2124], ["Si", 0.6667, 0.3333, 0.2124], ["Si", 0.8333, 0.6667, 0.2124], ["Si", 0.8333, 0.1667, 0.2124], ["C", 0.1667, 0.6667, 0.2257], ["C", 0.3333, 0.0, 0.2257], ["C", 0.1667, 0.1667, 0.2257], ["C", 0.3333, 0.5, 0.2257], ["C", 0.5, 0.8333, 0.2257], ["C", 0.5, 0.3333, 0.2257], ["C", 0.6667, 0.6667, 0.2257], ["C", 0.8333, 0.0, 0.2257], ["C", 0.6667, 0.1667, 0.2257], ["C", 0.8333, 0.5, 0.2257], ["C", 0.0, 0.8333, 0.2257], ["C", 0.0, 0.3333, 0.2257], ["H", 0.1667, 0.6667, 0.2482], ["H", 0.3333, 0.0, 0.2482], ["H", 0.1667, 0.1667, 0.2482], ["H", 0.3333, 0.5, 0.2482], ["H", 0.5, 0.8333, 0.2482], ["H", 0.5, 0.3333, 0.2482], ["H", 0.6667, 0.6667, 0.2482], ["H", 0.8333, 0.0, 0.2482], ["H", 0.6667, 0.1667, 0.2482], ["H", 0.8333, 0.5, 0.2482], ["H", 0.0, 0.8333, 0.2482], ["H", 0.0, 0.3333, 0.2482], ["B", 0.6013, 0.6248, 0.6915], ["B", 0.7789, 0.6101, 0.7236], ["B", 0.9307, 0.9797, 0.855], ["O", 0.2288, 0.3545, 0.8475], ["B", 0.3565, 0.2711, 0.686], ["O", 0.1895, 0.6916, 0.6524], ["O", 0.7063, 0.9458, 0.6616], ["O", 0.0542, 0.7281, 0.9198], ["O", 0.9971, 0.1516, 0.7197], ["O", 0.5121, 0.0493, 0.9661], ["O", 0.574, 0.9786, 0.8826], ["O", 0.231, 0.8103, 0.6959], ["B", 0.7937, 0.7247, 0.7678], ["B", 0.7306, 0.9982, 0.9522], ["B", 0.6902, 0.0579, 0.6717], ["B", 0.9548, 0.3571, 0.9032], ["B", 0.778, 0.7781, 0.8894], ["O", 0.4316, 0.3572, 0.869], ["O", 0.6722, 0.8459, 0.6147], ["O", 0.0414, 0.1207, 0.8574], ["B", 0.1223, 0.2213, 0.8379], ["O", 0.3783, 0.2762, 0.6573], ["B", 0.1543, 0.6885, 0.6802], ["O", 0.0187, 0.3288, 0.9257], ["B", 0.3308, 0.0271, 0.8378], ["O", 0.4955, 0.4993, 0.9663], ["O", 0.5196, 0.2428, 0.7892], ["O", 0.486, 0.7401, 0.6487], ["B", 0.3449, 0.4138, 0.8643], ["O", 0.976, 0.7989, 0.6649], ["O", 0.0938, 0.2049, 0.8096], ["O", 0.8361, 0.8676, 0.7601], ["Ga", 0.8074, 0.6244, 0.652], ["O", 0.7031, 0.3531, 0.6105], ["B", 0.2172, 0.7216, 0.6253], ["B", 0.5414, 0.1286, 0.7854], ["O", 0.061, 0.8738, 0.7129], ["O", 0.701, 0.0006, 0.9244], ["O", 0.4414, 0.0057, 0.7713], ["O", 0.6983, 0.9229, 0.7924], ["O", 0.8513, 0.6839, 0.6136], ["O", 0.0538, 0.5633, 0.6922], ["O", 0.1364, 0.252, 0.7607], ["B", 0.5754, 0.1779, 0.9515], ["O", 0.4775, 0.3063, 0.7019], ["O", 0.6621, 0.1378, 0.6526], ["O", 0.3731, 0.1077, 0.7327], ["O", 0.6293, 0.2408, 0.7262], ["O", 0.4615, 0.0459, 0.8461], ["B", 0.5467, 0.9932, 0.8555], ["O", 0.0082, 0.4677, 0.9648], ["O", 0.7214, 0.6635, 0.7914], ["O", 0.8073, 0.295, 0.904], ["O", 0.2452, 0.0227, 0.6514], ["B", 0.8062, 0.9671, 0.771], ["B", 0.0184, 0.8993, 0.6874], ["O", 0.8307, 0.5522, 0.7041], ["O", 0.4481, 0.824, 0.9208], ["O", 0.6577, 0.1265, 0.797], ["O", 0.8868, 0.913, 0.83], ["O", 0.0206, 0.0246, 0.6822], ["O", 0.8091, 0.6409, 0.9637], ["O", 0.3632, 0.7044, 0.9658], ["O", 0.6252, 0.9657, 0.8352], ["O", 0.2954, 0.1496, 0.966], ["B", 0.5727, 0.9317, 0.9098], ["O", 0.6575, 0.6317, 0.6654], ["O", 0.669, 0.6354, 0.7164], ["O", 0.6959, 0.0929, 0.6995], ["O", 0.557, 0.6688, 0.8402], ["Ga", 0.7118, 0.7753, 0.8184], ["B", 0.5351, 0.3741, 0.8888], ["B", 0.3933, 0.2254, 0.8005], ["B", 0.1623, 0.0572, 0.9541], ["O", 0.0315, 0.0216, 0.9666], ["O", 0.6289, 0.7179, 0.889], ["B", 0.9131, 0.4857, 0.7005], ["Ga", 0.0777, 0.9049, 0.6332], ["B", 0.7272, 0.2268, 0.7098], ["O", 0.9679, 0.4827, 0.6104], ["O", 0.8338, 0.6479, 0.7499], ["O", 0.1965, 0.3556, 0.6119], ["O", 0.551, 0.4448, 0.9132], ["B", 0.1614, 0.7907, 0.8611], ["O", 0.0138, 0.9995, 0.6119], ["O", 0.2955, 0.6773, 0.61], ["O", 0.5715, 0.1784, 0.9233], ["O", 0.6184, 0.3142, 0.8817], ["O", 0.0189, 0.73, 0.8706], ["O", 0.6431, 0.3149, 0.9654], ["O", 0.4662, 0.6111, 0.6914], ["B", 0.0864, 0.1432, 0.7004], ["O", 0.8321, 0.6984, 0.9017], ["O", 0.3828, 0.553, 0.8753], ["B", 0.062, 0.3861, 0.9515], ["B", 0.3514, 0.9943, 0.7498], ["O", 0.3166, 0.4919, 0.652], ["B", 0.3248, 0.448, 0.6256], ["O", 0.0334, 0.4377, 0.8812], ["B", 0.4248, 0.6155, 0.664], ["O", 0.332, 0.2989, 0.7889], ["O", 0.8076, 0.1298, 0.9664], ["B", 0.6231, 0.8421, 0.6419], ["O", 0.683, 0.8674, 0.9659], ["B", 0.1192, 0.8392, 0.9384], ["B", 0.494, 0.2194, 0.7208], ["O", 0.2312, 0.865, 0.7443], ["B", 0.6585, 0.0104, 0.808], ["O", 0.2517, 0.7395, 0.8657], ["B", 0.3225, 0.1566, 0.6405], ["O", 0.1474, 0.3441, 0.9663], ["O", 0.1538, 0.9773, 0.9307], ["O", 0.2015, 0.9124, 0.8451], ["O", 0.5324, 0.0291, 0.6112], ["O", 0.8682, 0.9137, 0.8801], ["B", 0.6706, 0.265, 0.9027], ["O", 0.1624, 0.8054, 0.6114], ["O", 0.1557, 0.816, 0.9649], ["B", 0.1867, 0.2536, 0.7873], ["O", 0.4585, 0.4977, 0.6123], ["Ga", 0.6432, 0.511, 0.9456], ["Ga", 0.2165, 0.584, 0.8868], ["B", 0.6648, 0.1123, 0.6245], ["B", 0.8368, 0.4337, 0.6243], ["B", 0.1725, 0.8473, 0.7179], ["O", 0.8781, 0.1073, 0.7634], ["O", 0.2501, 0.5898, 0.9241], ["O", 0.7965, 0.1571, 0.6114], ["B", 0.0058, 0.1722, 0.748], ["O", 0.2293, 0.2407, 0.6985], ["O", 0.3451, 0.1787, 0.6119], ["O", 0.8363, 0.4724, 0.6512], ["B", 0.9709, 0.7217, 0.8971], ["B", 0.3561, 0.7058, 0.937], ["O", 0.8611, 0.3417, 0.7047], ["O", 0.3195, 0.1266, 0.8213], ["B", 0.5315, 0.6562, 0.8678]]}, "structure_after_r2scan": {"lattice_angstrom": [[9.228, 5.328, 0.0], [-9.228, 5.328, 0.0], [0.0, 0.0, 47.428]], "sites_fractional": [["Si", 0.9932, 0.4936, 0.5761], ["Si", 0.1653, 0.8264, 0.5757], ["Si", 0.0031, 0.9988, 0.5786], ["Si", 0.1699, 0.3348, 0.5777], ["Si", 0.3283, 0.6679, 0.5762], ["Si", 0.3353, 0.1676, 0.5784], ["Si", 0.4932, 0.4985, 0.5783], ["Si", 0.6654, 0.8304, 0.5798], ["Si", 0.5052, 0.0037, 0.577], ["Si", 0.6717, 0.3359, 0.5763], ["Si", 0.8341, 0.6663, 0.5794], ["Si", 0.8278, 0.1618, 0.5774], ["C", 0.1611, 0.661, 0.563], ["C", 0.3335, 0.9981, 0.5655], ["C", 0.1683, 0.167, 0.565], ["C", 0.3317, 0.5026, 0.5637], ["C", 0.5006, 0.8333, 0.5652], ["C", 0.5011, 0.3342, 0.5653], ["C", 0.6651, 0.6644, 0.5664], ["C", 0.8332, 0.9967, 0.5658], ["C", 0.667, 0.1679, 0.5628], ["C", 0.8332, 0.5027, 0.5632], ["C", 0.0005, 0.8318, 0.5648], ["C", 0.9986, 0.3283, 0.5652], ["Si", 0.165, 0.6652, 0.5238], ["Si", 0.3335, 0.0, 0.5249], ["Si", 0.1669, 0.1667, 0.5251], ["Si", 0.3331, 0.5006, 0.5244], ["Si", 0.5007, 0.8333, 0.525], ["Si", 0.5003, 0.3338, 0.5251], ["Si", 0.6663, 0.6661, 0.5256], ["Si", 0.8333, 0.9991, 0.5254], ["Si", 0.6668, 0.1669, 0.524], ["Si", 0.8332, 0.5011, 0.5243], ["Si", 0.9997, 0.8327, 0.5249], ["Si", 0.9997, 0.3319, 0.5249], ["C", 0.1667, 0.5, 0.5116], ["C", 0.3333, 0.8333, 0.5116], ["C", 0.1667, 1.0, 0.5116], ["C", 0.3333, 0.3333, 0.5116], ["C", 0.5, 0.6667, 0.5116], ["C", 0.5, 0.1667, 0.5116], ["C", 0.6667, 0.5, 0.5116], ["C", 0.8333, 0.8333, 0.5116], ["C", 0.6667, 1.0, 0.5116], ["C", 0.8333, 0.3333, 0.5116], ["C", 0.0, 0.6667, 0.5116], ["C", 0.0, 0.1667, 0.5116], ["Si", 0.1667, 0.5, 0.4716], ["Si", 0.3333, 0.8333, 0.4716], ["Si", 0.1667, 1.0, 0.4716], ["Si", 0.3333, 0.3333, 0.4716], ["Si", 0.5, 0.6667, 0.4716], ["Si", 0.5, 0.1667, 0.4716], ["Si", 0.6667, 0.5, 0.4716], ["Si", 0.8333, 0.8333, 0.4716], ["Si", 0.6667, 1.0, 0.4716], ["Si", 0.8333, 0.3333, 0.4716], ["Si", 0.0, 0.6667, 0.4716], ["Si", 0.0, 0.1667, 0.4716], ["C", 0.1667, 0.6667, 0.4583], ["C", 0.3333, 0.0, 0.4583], ["C", 0.1667, 0.1667, 0.4583], ["C", 0.3333, 0.5, 0.4583], ["C", 0.5, 0.8333, 0.4583], ["C", 0.5, 0.3333, 0.4583], ["C", 0.6667, 0.6667, 0.4583], ["C", 0.8333, 0.0, 0.4583], ["C", 0.6667, 0.1667, 0.4583], ["C", 0.8333, 0.5, 0.4583], ["C", 0.0, 0.8333, 0.4583], ["C", 0.0, 0.3333, 0.4583], ["Si", 0.1667, 0.6667, 0.4185], ["Si", 0.3333, 0.0, 0.4185], ["Si", 0.1667, 0.1667, 0.4185], ["Si", 0.3333, 0.5, 0.4185], ["Si", 0.5, 0.8333, 0.4185], ["Si", 0.5, 0.3333, 0.4185], ["Si", 0.6667, 0.6667, 0.4185], ["Si", 0.8333, 0.0, 0.4185], ["Si", 0.6667, 0.1667, 0.4185], ["Si", 0.8333, 0.5, 0.4185], ["Si", 0.0, 0.8333, 0.4185], ["Si", 0.0, 0.3333, 0.4185], ["C", 1.0, 0.5, 0.4054], ["C", 0.1667, 0.8333, 0.4054], ["C", 0.0, 0.0, 0.4054], ["C", 0.1667, 0.3333, 0.4054], ["C", 0.3333, 0.6667, 0.4054], ["C", 0.3333, 0.1667, 0.4054], ["C", 0.5, 0.5, 0.4054], ["C", 0.6667, 0.8333, 0.4054], ["C", 0.5, 1.0, 0.4054], ["C", 0.6667, 0.3333, 0.4054], ["C", 0.8333, 0.6667, 0.4054], ["C", 0.8333, 0.1667, 0.4054], ["Si", 1.0, 0.5, 0.3655], ["Si", 0.1667, 0.8333, 0.3655], ["Si", 0.0, 0.0, 0.3655], ["Si", 0.1667, 0.3333, 0.3655], ["Si", 0.3333, 0.6667, 0.3655], ["Si", 0.3333, 0.1667, 0.3655], ["Si", 0.5, 0.5, 0.3655], ["Si", 0.6667, 0.8333, 0.3655], ["Si", 0.5, 1.0, 0.3655], ["Si", 0.6667, 0.3333, 0.3655], ["Si", 0.8333, 0.6667, 0.3655], ["Si", 0.8333, 0.1667, 0.3655], ["C", 0.1667, 0.6667, 0.3522], ["C", 0.3333, 0.0, 0.3522], ["C", 0.1667, 0.1667, 0.3522], ["C", 0.3333, 0.5, 0.3522], ["C", 0.5, 0.8333, 0.3522], ["C", 0.5, 0.3333, 0.3522], ["C", 0.6667, 0.6667, 0.3522], ["C", 0.8333, 0.0, 0.3522], ["C", 0.6667, 0.1667, 0.3522], ["C", 0.8333, 0.5, 0.3522], ["C", 0.0, 0.8333, 0.3522], ["C", 0.0, 0.3333, 0.3522], ["H", 0.1667, 0.6667, 0.3296], ["H", 0.3333, 0.0, 0.3296], ["H", 0.1667, 0.1667, 0.3296], ["H", 0.3333, 0.5, 0.3296], ["H", 0.5, 0.8333, 0.3296], ["H", 0.5, 0.3333, 0.3296], ["H", 0.6667, 0.6667, 0.3296], ["H", 0.8333, 0.0, 0.3296], ["H", 0.6667, 0.1667, 0.3296], ["H", 0.8333, 0.5, 0.3296], ["H", 0.0, 0.8333, 0.3296], ["H", 0.0, 0.3333, 0.3296], ["Si", 0.002, 0.495, 0.9995], ["Si", 0.1649, 0.8299, 0.9998], ["Si", 0.0044, 0.0035, 0.0012], ["Si", 0.1635, 0.3357, 0.0004], ["Si", 0.3381, 0.6723, 0.9994], ["Si", 0.3273, 0.1664, 0.0006], ["Si", 0.4985, 0.5, 0.9994], ["Si", 0.6703, 0.8364, 0.0009], ["Si", 0.5019, 0.0082, 0.0001], ["Si", 0.6653, 0.331, 0.0017], ["Si", 0.8298, 0.6629, 0.9983], ["Si", 0.8311, 0.159, 0.0013], ["C", 0.1672, 0.6652, 0.0126], ["C", 0.3312, 0.9996, 0.0128], ["C", 0.1668, 0.1713, 0.0144], ["C", 0.3334, 0.5023, 0.0125], ["C", 0.5031, 0.8396, 0.0128], ["C", 0.4979, 0.3318, 0.013], ["C", 0.666, 0.6668, 0.0128], ["C", 0.8368, 0.9986, 0.0146], ["C", 0.6687, 0.1678, 0.0142], ["C", 0.8347, 0.499, 0.0122], ["C", 0.9981, 0.8309, 0.0123], ["C", 0.9957, 0.3289, 0.014], ["Si", 0.1667, 0.6661, 0.0527], ["Si", 0.3329, 0.9996, 0.0529], ["Si", 0.1667, 0.1679, 0.0535], ["Si", 0.3334, 0.5005, 0.0526], ["Si", 0.5004, 0.8347, 0.0528], ["Si", 0.499, 0.3328, 0.053], ["Si", 0.6667, 0.6669, 0.0527], ["Si", 0.8344, 0.9998, 0.0537], ["Si", 0.6672, 0.1669, 0.0536], ["Si", 0.834, 0.4999, 0.0527], ["Si", 0.999, 0.8323, 0.0526], ["Si", 0.9988, 0.3322, 0.0533], ["C", 0.1667, 0.5, 0.0662], ["C", 0.3333, 0.8333, 0.0662], ["C", 0.1667, 1.0, 0.0662], ["C", 0.3333, 0.3333, 0.0662], ["C", 0.5, 0.6667, 0.0662], ["C", 0.5, 0.1667, 0.0662], ["C", 0.6667, 0.5, 0.0662], ["C", 0.8333, 0.8333, 0.0662], ["C", 0.6667, 1.0, 0.0662], ["C", 0.8333, 0.3333, 0.0662], ["C", 0.0, 0.6667, 0.0662], ["C", 0.0, 0.1667, 0.0662], ["Si", 0.1667, 0.5, 0.1062], ["Si", 0.3333, 0.8333, 0.1062], ["Si", 0.1667, 1.0, 0.1062], ["Si", 0.3333, 0.3333, 0.1062], ["Si", 0.5, 0.6667, 0.1062], ["Si", 0.5, 0.1667, 0.1062], ["Si", 0.6667, 0.5, 0.1062], ["Si", 0.8333, 0.8333, 0.1062], ["Si", 0.6667, 1.0, 0.1062], ["Si", 0.8333, 0.3333, 0.1062], ["Si", 0.0, 0.6667, 0.1062], ["Si", 0.0, 0.1667, 0.1062], ["C", 0.1667, 0.6667, 0.1195], ["C", 0.3333, 0.0, 0.1195], ["C", 0.1667, 0.1667, 0.1195], ["C", 0.3333, 0.5, 0.1195], ["C", 0.5, 0.8333, 0.1195], ["C", 0.5, 0.3333, 0.1195], ["C", 0.6667, 0.6667, 0.1195], ["C", 0.8333, 0.0, 0.1195], ["C", 0.6667, 0.1667, 0.1195], ["C", 0.8333, 0.5, 0.1195], ["C", 0.0, 0.8333, 0.1195], ["C", 0.0, 0.3333, 0.1195], ["Si", 0.1667, 0.6667, 0.1593], ["Si", 0.3333, 0.0, 0.1593], ["Si", 0.1667, 0.1667, 0.1593], ["Si", 0.3333, 0.5, 0.1593], ["Si", 0.5, 0.8333, 0.1593], ["Si", 0.5, 0.3333, 0.1593], ["Si", 0.6667, 0.6667, 0.1593], ["Si", 0.8333, 0.0, 0.1593], ["Si", 0.6667, 0.1667, 0.1593], ["Si", 0.8333, 0.5, 0.1593], ["Si", 0.0, 0.8333, 0.1593], ["Si", 0.0, 0.3333, 0.1593], ["C", 1.0, 0.5, 0.1724], ["C", 0.1667, 0.8333, 0.1724], ["C", 0.0, 0.0, 0.1724], ["C", 0.1667, 0.3333, 0.1724], ["C", 0.3333, 0.6667, 0.1724], ["C", 0.3333, 0.1667, 0.1724], ["C", 0.5, 0.5, 0.1724], ["C", 0.6667, 0.8333, 0.1724], ["C", 0.5, 1.0, 0.1724], ["C", 0.6667, 0.3333, 0.1724], ["C", 0.8333, 0.6667, 0.1724], ["C", 0.8333, 0.1667, 0.1724], ["Si", 1.0, 0.5, 0.2124], ["Si", 0.1667, 0.8333, 0.2124], ["Si", 0.0, 0.0, 0.2124], ["Si", 0.1667, 0.3333, 0.2124], ["Si", 0.3333, 0.6667, 0.2124], ["Si", 0.3333, 0.1667, 0.2124], ["Si", 0.5, 0.5, 0.2124], ["Si", 0.6667, 0.8333, 0.2124], ["Si", 0.5, 1.0, 0.2124], ["Si", 0.6667, 0.3333, 0.2124], ["Si", 0.8333, 0.6667, 0.2124], ["Si", 0.8333, 0.1667, 0.2124], ["C", 0.1667, 0.6667, 0.2257], ["C", 0.3333, 0.0, 0.2257], ["C", 0.1667, 0.1667, 0.2257], ["C", 0.3333, 0.5, 0.2257], ["C", 0.5, 0.8333, 0.2257], ["C", 0.5, 0.3333, 0.2257], ["C", 0.6667, 0.6667, 0.2257], ["C", 0.8333, 0.0, 0.2257], ["C", 0.6667, 0.1667, 0.2257], ["C", 0.8333, 0.5, 0.2257], ["C", 0.0, 0.8333, 0.2257], ["C", 0.0, 0.3333, 0.2257], ["H", 0.1667, 0.6667, 0.2482], ["H", 0.3333, 0.0, 0.2482], ["H", 0.1667, 0.1667, 0.2482], ["H", 0.3333, 0.5, 0.2482], ["H", 0.5, 0.8333, 0.2482], ["H", 0.5, 0.3333, 0.2482], ["H", 0.6667, 0.6667, 0.2482], ["H", 0.8333, 0.0, 0.2482], ["H", 0.6667, 0.1667, 0.2482], ["H", 0.8333, 0.5, 0.2482], ["H", 0.0, 0.8333, 0.2482], ["H", 0.0, 0.3333, 0.2482], ["B", 0.612, 0.6081, 0.6929], ["B", 0.784, 0.5795, 0.7239], ["B", 0.9818, 0.9809, 0.859], ["O", 0.2724, 0.356, 0.846], ["B", 0.3811, 0.2445, 0.6876], ["O", 0.2025, 0.6983, 0.6529], ["O", 0.719, 0.9281, 0.6607], ["O", 0.091, 0.7385, 0.9194], ["O", 0.0241, 0.1353, 0.7222], ["O", 0.5216, 0.0519, 0.9658], ["O", 0.587, 0.961, 0.8835], ["O", 0.2323, 0.7852, 0.6992], ["B", 0.8338, 0.6875, 0.7709], ["B", 0.7421, 0.9916, 0.9528], ["B", 0.7034, 0.039, 0.6713], ["B", 0.9773, 0.3369, 0.8989], ["B", 0.8161, 0.7883, 0.8918], ["O", 0.4495, 0.3336, 0.8713], ["O", 0.6645, 0.8295, 0.6141], ["O", 0.0897, 0.1238, 0.8599], ["B", 0.1665, 0.2172, 0.839], ["O", 0.4036, 0.2673, 0.659], ["B", 0.1604, 0.6751, 0.6804], ["O", 0.0051, 0.3291, 0.9267], ["B", 0.3612, 0.0096, 0.8429], ["O", 0.5022, 0.4948, 0.9655], ["O", 0.5481, 0.195, 0.7956], ["O", 0.4923, 0.7237, 0.6508], ["B", 0.3838, 0.4075, 0.864], ["O", 0.9887, 0.7896, 0.6646], ["O", 0.1352, 0.1885, 0.811], ["O", 0.8742, 0.8297, 0.763], ["Ga", 0.8177, 0.6179, 0.6516], ["O", 0.7041, 0.3467, 0.6104], ["B", 0.2237, 0.7211, 0.6255], ["B", 0.5464, 0.0699, 0.7894], ["O", 0.0607, 0.8511, 0.7137], ["O", 0.7223, 0.9889, 0.9244], ["O", 0.4263, 0.9568, 0.7766], ["O", 0.7484, 0.8836, 0.7978], ["O", 0.8488, 0.6753, 0.6136], ["O", 0.0583, 0.5428, 0.6894], ["O", 0.175, 0.2184, 0.7619], ["B", 0.6049, 0.1813, 0.9521], ["O", 0.4975, 0.2601, 0.7027], ["O", 0.6624, 0.1135, 0.6535], ["O", 0.3884, 0.0764, 0.7369], ["O", 0.6435, 0.1976, 0.7295], ["O", 0.4891, 0.0102, 0.8424], ["B", 0.5693, 0.9604, 0.8555], ["O", 0.0129, 0.473, 0.9654], ["O", 0.7971, 0.6387, 0.7972], ["O", 0.8349, 0.272, 0.8902], ["O", 0.2584, 0.0181, 0.6512], ["B", 0.8486, 0.9296, 0.775], ["B", 0.0276, 0.8835, 0.6878], ["O", 0.8381, 0.5322, 0.7029], ["O", 0.4686, 0.814, 0.9225], ["O", 0.6614, 0.0495, 0.7946], ["O", 0.9516, 0.8993, 0.8356], ["O", 0.0403, 0.014, 0.683], ["O", 0.8153, 0.6412, 0.964], ["O", 0.3582, 0.6984, 0.9659], ["O", 0.6484, 0.9213, 0.8378], ["O", 0.296, 0.1513, 0.9661], ["B", 0.5928, 0.9155, 0.9103], ["O", 0.6769, 0.6328, 0.6673], ["O", 0.6741, 0.6069, 0.7181], ["O", 0.7201, 0.0737, 0.6991], ["O", 0.6317, 0.6356, 0.8458], ["Ga", 0.7846, 0.7491, 0.824], ["B", 0.558, 0.3516, 0.8897], ["B", 0.425, 0.1933, 0.8048], ["B", 0.163, 0.0582, 0.9544], ["O", 0.0315, 0.0205, 0.9668], ["O", 0.6656, 0.7293, 0.8929], ["B", 0.9198, 0.4658, 0.699], ["Ga", 0.0881, 0.9063, 0.6336], ["B", 0.7442, 0.2018, 0.7108], ["O", 0.9698, 0.4793, 0.6104], ["O", 0.8393, 0.5999, 0.7503], ["O", 0.1957, 0.3536, 0.6119], ["O", 0.5953, 0.4399, 0.9121], ["B", 0.1957, 0.7696, 0.8643], ["O", 0.0157, 0.9937, 0.6126], ["O", 0.302, 0.6767, 0.6103], ["O", 0.6432, 0.1869, 0.9253], ["O", 0.6222, 0.2745, 0.8818], ["O", 0.0486, 0.6917, 0.8713], ["O", 0.6515, 0.3166, 0.9659], ["O", 0.4734, 0.5854, 0.6923], ["B", 0.1114, 0.1278, 0.7021], ["O", 0.869, 0.7009, 0.8997], ["O", 0.4298, 0.548, 0.8752], ["B", 0.0596, 0.3865, 0.9519], ["B", 0.3485, 0.9582, 0.754], ["O", 0.3197, 0.4769, 0.6529], ["B", 0.3249, 0.4413, 0.6256], ["O", 0.0811, 0.4045, 0.8793], ["B", 0.4311, 0.5964, 0.6653], ["O", 0.3708, 0.2659, 0.7903], ["O", 0.8103, 0.1243, 0.9669], ["B", 0.6269, 0.8238, 0.642], ["O", 0.6884, 0.8615, 0.9666], ["B", 0.1345, 0.8461, 0.9387], ["B", 0.5099, 0.179, 0.7236], ["O", 0.2204, 0.838, 0.7473], ["B", 0.6823, 0.9564, 0.8101], ["O", 0.2862, 0.7166, 0.8649], ["B", 0.3375, 0.1534, 0.6408], ["O", 0.1435, 0.341, 0.9662], ["O", 0.1567, 0.9794, 0.9309], ["O", 0.2399, 0.9097, 0.8563], ["O", 0.5317, 0.0242, 0.6114], ["O", 0.9039, 0.9267, 0.8835], ["B", 0.7053, 0.2455, 0.8997], ["O", 0.1642, 0.8012, 0.6116], ["O", 0.1625, 0.8223, 0.9656], ["B", 0.2265, 0.2261, 0.7886], ["O", 0.4584, 0.4918, 0.6123], ["Ga", 0.6527, 0.5, 0.9469], ["Ga", 0.2532, 0.5622, 0.8861], ["B", 0.664, 0.0993, 0.6249], ["B", 0.8375, 0.4256, 0.624], ["B", 0.1697, 0.8228, 0.7202], ["O", 0.9178, 0.0695, 0.7673], ["O", 0.2772, 0.5728, 0.9237], ["O", 0.7957, 0.1496, 0.6116], ["B", 0.0403, 0.1426, 0.7507], ["O", 0.2559, 0.2171, 0.7007], ["O", 0.3471, 0.179, 0.6123], ["O", 0.8354, 0.4594, 0.6512], ["B", 0.0036, 0.7136, 0.8964], ["B", 0.3703, 0.694, 0.9373], ["O", 0.8707, 0.324, 0.7049], ["O", 0.3463, 0.1093, 0.8271], ["B", 0.5829, 0.6448, 0.8713]]}, "definitions": "The barrier for holes is the channel's valence edge less the insulator's, and that for electrons is the insulator's conduction edge less the channel's. By our own rule, the glass's valence edge passes over one filled level for every 20 anions, which in oxides usually puts it 0.2 to 0.7 eV under the highest, and with nitrogen can put it further. Its conduction edge passes over up to as many empty levels that are spread over fewer than ten atoms.", "run_times": ["r²SCAN and HSE06 on the channel's crystal (8 atoms): 8 s on 16 vCPUs (Intel Xeon).", "melt, quench and vibrations of the glass with PET-MAD, 6 runs (130 atoms): 2,469 to 3,295 s each on 4 vCPUs (AMD EPYC).", "r²SCAN relaxation of the glass in the DFT code, 6 runs (130 atoms): 175 to 1,091 s each on 16 vCPUs (AMD EPYC, Intel Xeon).", "levels of the glass in the DFT code, once with HSE06 and twice with dielectric-dependent PBE0, 6 runs (130 atoms): 273 to 951 s each on 16 vCPUs (AMD EPYC, Intel Xeon).", "melt and quench of the insulator on the channel with PET-MAD, 10 runs (305 atoms): 729 to 2,109 s each on 16 vCPUs (AMD EPYC, Intel Xeon).", "r²SCAN relaxation of the stack in the DFT code, 10 runs (401 atoms): 238 to 690 s each on 16 vCPUs (Intel Xeon)."]}